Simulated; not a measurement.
{"material": "amorphous SiO₂/largely crystalline HfO₂ with an oxide layer of 75% Sr and 25% Mo", "family": "dipole layers between amorphous silica and largely crystalline hafnia", "design": {"dopant": "Sr", "codopant": "Mo", "share": 25}, "added_cations_1e14_per_cm2": {"Mo": 1.81, "Sr": 5.44}, "method": "Learned potentials made this structure. NEP89 quenched the two films, and PET-MAD relaxed them, and then, with every mass set to 25 u, melted the middle of the stack at 5000 K, held it at 3200 K for 4.5 ps, cooled it to 1400 K in 9 ps and then to 100 K, and relaxed it. r²SCAN at 500 eV (PAW, Γ point, dipole correction) then relaxed it for up to 12 steps, towards 0.12 eV/Å. Atoms tagged 0 stayed where the potentials put them, and those tagged 2 moved as one body. The undoped stacks' and crystalline oxides' values were calculated beforehand in the DFT code, with the same PAW files. A threshold shift is the vacuum step of a blank, which is the same stack with a layer of HfO₂, less this stack's.", "check_against_measurements": "This method missed its check: for six elements, differences between mean shifts were 0.32 V off, where 0.25 was allowed and predicting no change gives 0.44. That supports a large change's direction, and not its size. The other quantities are unchecked. No measured shift was compared for Mo. Measured with Sr alone, in other stacks: the most negative of five caps of unknown dose (Kirsch et al., Applied Physics Letters, 2008), whose shifts were 0.25 to 0.6 V in size (Sivasubramani et al., VLSI Symposium 2007).", "limits": "There is no silicon channel, gate metal or fixed charge, and the layer was put at the interface by hand. The potentials have no explicit long-range electrostatics. PET-MAD's energies favour large dipoles more than r²SCAN's do, so it probably exaggerates differences between layers. The slab's free faces can set its gap. The melt's height is fixed by an assumed volume for each oxide, which the added thickness mostly repeats.", "note": "This is one small glass. Its step scatters from glass to glass by 0.6 to 1.2 V, depending on the layer, so only the mean of many is a prediction. A state's shares are as the DFT code divides it among the atoms, and another division would give other shares.", "zero_of_the_shifts": "The blank only adds HfO₂ to HfO₂, which should shift nothing, yet its vacuum step lies 0.26 ± 0.05 V from that of the stack with no layer, for an unknown cause. So the zero of these shifts is unsure by about that much, and those from the blank were mostly more negative than the measured ones.", "threshold_shift_of_all_cells_V": {"mean": -0.851, "standard_error": 0.081, "cells": 127, "mean_from_the_stack_with_no_layer": -0.588}, "r2SCAN": {"vacuum_step_hafnia_less_silica_eV": -0.713, "slab_gap_eV": 2.789, "highest_filled_state_shares": {"O": 0.95, "Si": 0.01, "Hf": 0.03, "Sr": 0.01, "Mo": 0.0}, "lowest_empty_state_shares": {"O": 0.4, "Si": 0.01, "Hf": 0.04, "Sr": 0.0, "Mo": 0.55}, "threshold_shift_V": -0.702, "largest_force_left_eV_per_angstrom": 0.279, "dopants": {"Mo": {"effective_coordination_number": 4.1, "oxygen_bond_angstrom": 1.786, "share_of_its_oxygens_on_Si": 0.22, "share_of_its_oxygens_on_Hf": 0.33}, "Sr": {"effective_coordination_number": 5.67, "oxygen_bond_angstrom": 2.53, "share_of_its_oxygens_on_Si": 0.5, "share_of_its_oxygens_on_Hf": 0.38}}, "Si_O_Si_bridges": 43, "oxygens_on_one_Si": 10, "O_O_bonds": 0}, "structure_from_the_learned_potentials": {"cell_angstrom": [10.5, 10.5, 29.0], "elements": "O O O O O Si Si O Si Si Si O Si Si O O O Si O Si Si O O Si Si Si O O O O O Si O O O O O O O O Si O O O Si O O O O O O O O Si O O O Si Si O Si Si Si O Si O Si O O O O O Hf O O O Hf O Hf O O O O O O O Hf O O O Hf Hf O O O O Hf O O O O O O Hf Hf O Hf O Hf O O Hf O O Hf Hf O O Hf O Hf O Hf O Hf O Hf O O Hf O Hf O O Hf O O O O O O O Hf Hf Sr O Sr O O Mo Sr O O Sr O Sr O Sr O O O O Mo O", "tags": "10101100000011110010110100110001001100111010000101011100101101001011011021122222121211221221222121211111111222211122211221121112221212122121121111111111111111111111", "positions_angstrom": [[10.158, 6.767, 10.238], [6.463, 9.793, 5.054], [8.402, 5.993, 12.076], [7.145, 3.904, 5.435], [3.622, 0.119, 15.662], [9.151, 0.8, 8.743], [5.062, 9.721, 5.892], [4.737, 3.018, 5.978], [2.286, 0.317, 5.972], [1.471, 7.931, 7.241], [6.609, 5.971, 8.328], [3.157, 4.156, 7.708], [3.195, 6.419, 10.869], [9.84, 5.614, 11.354], [1.303, 8.234, 8.872], [3.64, 5.43, 12.042], [5.326, 6.929, 7.953], [5.747, 4.28, 6.17], [2.05, 7.435, 11.308], [3.699, 2.698, 7.168], [0.759, 7.938, 10.388], [4.74, 3.221, 11.003], [3.79, 0.089, 5.336], [4.658, 4.177, 12.371], [8.681, 3.822, 6.003], [6.807, 9.943, 8.322], [0.223, 8.976, 11.478], [4.951, 9.508, 11.882], [4.597, 8.189, 5.783], [6.177, 4.528, 7.721], [0.676, 4.201, 8.347], [3.965, 2.246, 9.96], [8.748, 3.639, 7.623], [8.982, 10.395, 5.115], [0.295, 5.558, 12.602], [6.813, 5.802, 9.904], [1.889, 9.407, 6.684], [8.011, 6.479, 7.607], [9.793, 2.137, 9.459], [7.506, 0.887, 8.603], [2.149, 4.237, 8.937], [4.516, 2.015, 8.387], [5.209, 2.328, 16.209], [9.978, 0.842, 7.332], [9.97, 1.032, 5.716], [5.452, 10.163, 7.432], [8.366, 7.775, 5.292], [2.429, 2.893, 9.839], [2.732, 6.909, 6.989], [9.452, 10.138, 9.749], [0.962, 0.732, 5.108], [2.399, 10.137, 12.672], [3.664, 0.855, 10.728], [6.741, 5.909, 17.578], [9.45, 2.54, 5.356], [2.49, 1.681, 6.846], [4.384, 7.382, 10.324], [7.912, 9.303, 5.633], [5.475, 8.43, 10.842], [6.416, 9.131, 9.692], [9.066, 6.73, 6.347], [6.912, 5.998, 11.499], [4.341, 6.862, 6.644], [4.889, 5.607, 5.738], [3.825, 0.124, 12.241], [9.337, 5.275, 5.665], [9.741, 3.664, 8.919], [6.518, 7.569, 11.757], [0.046, 7.358, 6.677], [2.528, 5.578, 9.684], [9.43, 4.402, 10.32], [7.828, 9.237, 7.267], [9.724, 9.396, 22.406], [1.332, 5.245, 19.171], [2.05, 0.127, 18.027], [0.337, 0.646, 22.126], [7.055, 7.645, 23.496], [5.904, 2.396, 23.936], [4.465, 2.394, 22.416], [3.096, 9.387, 23.878], [1.664, 7.714, 18.247], [0.652, 5.896, 23.942], [9.628, 0.367, 18.218], [5.905, 5.899, 23.936], [3.775, 3.897, 18.057], [9.492, 2.353, 20.349], [7.056, 4.146, 23.502], [3.095, 5.89, 23.89], [9.596, 9.354, 20.324], [0.337, 4.144, 22.129], [9.721, 2.396, 22.408], [3.12, 7.757, 19.752], [3.059, 0.644, 21.931], [5.584, 4.144, 22.12], [3.096, 2.386, 23.895], [1.853, 9.42, 20.223], [9.723, 5.896, 22.404], [4.791, 0.692, 18.384], [0.652, 2.393, 23.946], [9.212, 0.725, 15.527], [7.194, 2.148, 19.2], [1.902, 2.284, 19.62], [5.602, 5.867, 16.503], [3.076, 0.644, 19.738], [8.243, 7.783, 19.781], [9.484, 7.98, 18.142], [2.625, 8.943, 16.587], [5.586, 7.642, 22.11], [4.467, 5.892, 22.415], [3.062, 7.632, 21.93], [8.343, 2.4, 23.874], [5.758, 9.359, 18.306], [4.417, 2.474, 20.235], [9.072, 5.916, 20.092], [1.804, 7.641, 23.515], [1.802, 4.141, 23.522], [8.312, 4.146, 21.917], [2.817, 7.63, 15.239], [2.794, 4.135, 19.788], [8.312, 0.65, 21.916], [7.053, 0.646, 23.499], [3.922, 5.941, 20.26], [9.03, 9.272, 16.198], [8.343, 9.396, 23.866], [10.377, 5.911, 17.9], [7.118, 9.576, 19.78], [5.347, 2.704, 18.396], [3.06, 4.134, 21.938], [0.653, 9.394, 23.943], [4.469, 9.392, 22.408], [6.623, 7.221, 18.682], [1.804, 0.642, 23.517], [10.1, 1.394, 12.854], [0.34, 7.646, 22.121], [8.384, 3.935, 19.647], [5.904, 9.396, 23.929], [8.344, 5.9, 23.868], [2.49, 2.539, 15.507], [8.314, 7.644, 21.914], [0.593, 9.25, 16.416], [4.08, 8.306, 17.908], [5.582, 0.646, 22.114], [8.437, 0.68, 19.786], [0.506, 9.391, 18.713], [9.099, 5.625, 14.676], [0.585, 5.59, 16.176], [3.399, 5.302, 15.865], [7.458, 0.706, 13.229], [6.655, 4.526, 18.581], [3.984, 1.766, 15.049], [1.138, 8.071, 13.61], [7.124, 9.48, 16.899], [4.265, 3.609, 13.805], [0.649, 2.197, 17.449], [9.633, 3.992, 18.183], [0.931, 0.757, 10.983], [8.278, 5.98, 17.026], [8.428, 9.293, 11.946], [8.433, 3.264, 14.3], [4.498, 1.121, 13.328], [4.398, 9.309, 20.252], [6.113, 4.923, 12.36], [8.767, 1.582, 13.985], [9.119, 8.324, 14.509]]}, "structure_after_r2SCAN": {"cell_angstrom": [10.5, 10.5, 29.0], "elements": "O O O O O Si Si O Si Si Si O Si Si O O O Si O Si Si O O Si Si Si O O O O O Si O O O O O O O O Si O O O Si O O O O O O O O Si O O O Si Si O Si Si Si O Si O Si O O O O O Hf O O O Hf O Hf O O O O O O O Hf O O O Hf Hf O O O O Hf O O O O O O Hf Hf O Hf O Hf O O Hf O O Hf Hf O O Hf O Hf O Hf O Hf O Hf O O Hf O Hf O O Hf O O O O O O O Hf Hf Sr O Sr O O Mo Sr O O Sr O Sr O Sr O O O O Mo O", "tags": "10101100000011110010110100110001001100111010000101011100101101001011011021122222121211221221222121211111111222211122211221121112221212122121121111111111111111111111", "positions_angstrom": [[10.363, 6.709, 10.113], [6.463, 9.793, 5.054], [8.562, 6.259, 11.931], [7.145, 3.904, 5.435], [4.451, 0.178, 15.312], [9.172, 0.786, 8.761], [5.062, 9.721, 5.892], [4.737, 3.018, 5.978], [2.286, 0.317, 5.972], [1.471, 7.931, 7.241], [6.609, 5.971, 8.328], [3.157, 4.156, 7.708], [3.317, 6.429, 10.81], [9.941, 5.621, 11.245], [1.4, 8.273, 8.858], [3.911, 5.486, 11.957], [5.326, 6.929, 7.953], [5.747, 4.28, 6.17], [2.176, 7.423, 11.29], [3.699, 2.698, 7.168], [0.888, 7.929, 10.37], [4.837, 3.244, 10.895], [3.79, 0.089, 5.336], [4.906, 4.209, 12.227], [8.681, 3.822, 6.003], [6.807, 9.943, 8.322], [0.347, 8.947, 11.463], [5.008, 9.523, 11.856], [4.597, 8.189, 5.783], [6.177, 4.528, 7.721], [0.676, 4.201, 8.347], [3.989, 2.255, 9.934], [8.748, 3.639, 7.623], [8.982, 10.395, 5.115], [0.391, 5.473, 12.476], [6.85, 5.856, 9.883], [1.889, 9.407, 6.684], [8.011, 6.479, 7.607], [9.808, 2.134, 9.46], [7.526, 0.874, 8.614], [2.155, 4.233, 8.941], [4.516, 2.015, 8.387], [5.987, 2.444, 15.784], [9.978, 0.842, 7.332], [9.97, 1.032, 5.716], [5.452, 10.163, 7.432], [8.366, 7.775, 5.292], [2.452, 2.896, 9.843], [2.732, 6.909, 6.989], [9.51, 10.111, 9.736], [0.962, 0.732, 5.108], [2.539, 10.258, 12.732], [3.703, 0.84, 10.642], [7.411, 6.104, 17.274], [9.45, 2.54, 5.356], [2.49, 1.681, 6.846], [4.435, 7.439, 10.229], [7.912, 9.303, 5.633], [5.519, 8.443, 10.826], [6.472, 9.108, 9.678], [9.066, 6.73, 6.347], [7.049, 6.067, 11.453], [4.341, 6.862, 6.644], [4.889, 5.607, 5.738], [3.936, 0.194, 12.178], [9.337, 5.275, 5.665], [9.738, 3.653, 8.913], [6.497, 7.56, 11.788], [0.046, 7.358, 6.677], [2.599, 5.559, 9.681], [9.355, 4.437, 10.269], [7.828, 9.237, 7.267], [10.514, 9.584, 21.892], [2.187, 5.212, 18.292], [2.763, 0.29, 17.554], [1.126, 0.834, 21.613], [7.845, 7.833, 22.983], [6.694, 2.583, 23.422], [5.254, 2.582, 21.903], [3.886, 9.575, 23.365], [2.298, 7.824, 17.839], [1.442, 6.084, 23.428], [10.328, 0.511, 17.693], [6.694, 6.087, 23.422], [4.655, 4.099, 17.578], [10.273, 2.536, 19.807], [7.846, 4.334, 22.988], [3.884, 6.078, 23.376], [10.351, 9.54, 19.826], [1.127, 4.332, 21.616], [10.511, 2.584, 21.895], [3.842, 7.939, 19.264], [3.848, 0.832, 21.417], [6.374, 4.332, 21.606], [3.885, 2.574, 23.381], [2.602, 9.601, 19.749], [10.512, 6.084, 21.891], [5.512, 0.854, 17.935], [1.442, 2.581, 23.432], [9.832, 0.953, 15.045], [8.002, 2.338, 18.647], [2.687, 2.456, 19.19], [6.467, 6.047, 16.015], [3.821, 0.818, 19.252], [8.972, 7.966, 19.288], [10.167, 8.242, 17.654], [3.321, 9.117, 16.073], [6.375, 7.83, 21.597], [5.257, 6.08, 21.902], [3.852, 7.82, 21.417], [9.133, 2.587, 23.36], [6.425, 9.521, 17.886], [5.2, 2.657, 19.737], [9.92, 6.122, 19.603], [2.594, 7.829, 23.002], [2.592, 4.329, 23.008], [9.102, 4.334, 21.403], [3.513, 7.742, 14.802], [3.608, 4.301, 19.251], [9.102, 0.838, 21.403], [7.842, 0.834, 22.986], [4.625, 6.126, 19.737], [9.672, 9.558, 15.843], [9.133, 9.584, 23.353], [11.099, 6.177, 17.382], [7.867, 9.762, 19.302], [6.149, 2.839, 17.923], [3.849, 4.321, 21.424], [1.443, 9.581, 23.429], [5.259, 9.58, 21.894], [7.232, 7.417, 18.333], [2.594, 0.83, 23.004], [10.633, 2.2, 12.588], [1.13, 7.834, 21.608], [9.166, 4.139, 19.144], [6.694, 9.584, 23.416], [9.134, 6.087, 23.355], [3.153, 2.544, 15.477], [9.104, 7.831, 21.401], [1.286, 9.374, 15.913], [4.748, 8.448, 17.422], [6.372, 0.834, 21.601], [9.176, 0.857, 19.291], [1.248, 9.564, 18.24], [9.213, 5.811, 14.487], [0.983, 6.103, 15.539], [4.185, 5.527, 15.578], [8.086, 0.943, 12.744], [7.344, 4.724, 18.238], [4.604, 1.898, 14.802], [1.4, 7.885, 13.629], [7.78, 9.719, 16.496], [4.606, 3.708, 13.702], [1.328, 2.429, 17.157], [10.324, 4.224, 17.627], [1.037, 0.723, 10.936], [8.968, 6.226, 16.857], [8.559, 9.182, 11.977], [8.59, 3.465, 14.138], [4.773, 1.312, 12.999], [5.155, 9.471, 19.751], [6.402, 4.857, 12.25], [9.249, 1.93, 13.626], [9.491, 8.485, 14.247]]}, "run_times": ["melt and quench of 2 cells with the learned potential PET-MAD, 64 runs (164 atoms): 2,013 to 4,847 s each on 4 vCPUs (AMD EPYC, Intel Xeon).", "r²SCAN relaxation, 128 runs (164 atoms): 104 to 1,006 s each on 16 vCPUs (AMD EPYC, Intel Xeon).", "HSE06 single point, 4 runs (164 atoms): 482 to 941 s each on 16 vCPUs (AMD EPYC, Intel Xeon)."]}